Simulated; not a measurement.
{"formula": "La2MgPd3Sn4", "space_group": "P-4m2", "property": "orbital make-up of the electronic states", "method": {"name": "r²SCAN, with Löwdin's projections of the states", "program": "our DFT code", "known_error": "In our tests on 61 crystals, our DFT code and VASP agreed within 0.05 eV on a centre and 1 point on a share nine times in ten, but another choice of orbitals often changes a share by 10 to 60% of itself, and typically moves a centre by 0.1 eV, or by 0.3 for an early metal's d and 0.7 for a metal's p."}, "notes": ["Our DFT code projects the states on free atoms' orbitals, made orthogonal by Löwdin's method, and our own script averages over energy, so counts and shares are approximate.", "A shell's centre is the mean energy of the middle 80% of its filled states, over all its element's atoms, and its marks are the means around their 10% and 90% points. Its count includes its share of the bonds, so a formally empty shell has one too.", "Energies are from the Fermi level, and states are counted down to −12 eV, or −17 for La 5d, Sn 5s and Sn 5p. A shell may have gaps between its marks, so its centre is a mean and needn't be a level. Weight in a distant band can pull a mark far out, and the centre too.", "Densities of states are of both spins, and are converged to about 5%, except beside narrow peaks and in dips. Those at the Fermi level are averaged over about 0.1 eV, so beside a steep edge they take in its tail.", "The rest of the states lies in shells that aren't named, such as most elements' outer s, or in no orbital, as between the atoms. Most metals' empty p shells aren't projected on, so their neighbours' counts and shares take in part of that weight.", "The d shell of La is wide enough to take in part of the neighbours' states, so its weight in the filled states and at the Fermi level can be too high.", "The f shell of La is empty in the free atom, so its count is mixed in from other states, and its weight in the filled states and at the Fermi level depends much on the projection.", "These states are calculated without spin–orbit coupling, which would split Sn 5p."], "structure": {"cell": {"a": 4.513, "c": 11.479}, "sites": [["La", "2g", 0, 0.5, 0.254], ["Mg", "1a", 0, 0, 0], ["Pd", "1b", 0.5, 0.5, 0], ["Pd", "2g", 0, 0.5, 0.6281], ["Sn", "1c", 0.5, 0.5, 0.5], ["Sn", "1d", 0, 0, 0.5], ["Sn", "2g", 0, 0.5, 0.8573]], "relaxed_in": "r²SCAN", "starting_structure": "a calculated one from the Alexandria database"}, "values": {"filled_shells": {"La 5d": {"electrons_per_atom": 2.1, "centre_eV": -2.09, "lower_mark_eV": -6.4, "upper_mark_eV": -0.3}, "La 4f": {"electrons_per_atom": 0.2, "centre_eV": -1.47, "lower_mark_eV": -4.4, "upper_mark_eV": -0.2}, "Pd 4d": {"electrons_per_atom": 9.3, "centre_eV": -3.29, "lower_mark_eV": -4.5, "upper_mark_eV": -1.8}, "Sn 5s": {"electrons_per_atom": 1.4, "centre_eV": -7.6, "lower_mark_eV": -9.4, "upper_mark_eV": -2.8}, "Sn 5p": {"electrons_per_atom": 2.9, "centre_eV": -2.65, "lower_mark_eV": -5.5, "upper_mark_eV": -0.6}}, "states_at_the_fermi_level_per_eV_per_atom": 0.39, "mean_states_per_eV_per_atom_in_ranges_from_the_fermi_level": {"−1.5 to 0 eV": 0.6, "−0.3 to 0 eV": 0.43, "0 to 0.3 eV": 0.37, "0 to 1.5 eV": 0.36}, "shares_at_the_fermi_level_percent": {"Sn 5p": 39, "La 5d": 28, "Pd 4d": 16, "Sn 5s": 5, "La 4f": 5, "the rest": 7}, "states_at_the_fermi_level_per_eV_per_atom_of_its_element": {"La 5d": 0.55, "La 4f": 0.098, "Pd 4d": 0.21, "Sn 5s": 0.05, "Sn 5p": 0.38}}, "ground_state": {"method": "r²SCAN", "program": "our DFT code", "energy_above_hull_meV_per_atom": 17, "magnetic_order": "none"}, "notes_on_the_results": {"notes": ["Within 1.5 eV of the Fermi level the density of states, per eV and atom and averaged over about 0.1 eV, is highest (0.79) at −1.15 eV. Within 1.5 eV of the Fermi level it is lowest (0.18) at +1.10 eV."]}, "run_times": {"this_property": ["Our DFT code, r²SCAN single point with density of states (10 atoms, 192 k-points, 1,350-point k-mesh for the density of states): 39 s on 16 vCPUs (AMD EPYC)."]}}